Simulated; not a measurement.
{"formula": "ScCoSn", "space_group": "P-62m", "property": "relaxed structure and formation energy", "method": {"name": "r²SCAN", "program": "dft", "known_error": "On magnetic metals in our tests, it missed measured formation enthalpies by 0.08 eV per atom and volumes by 2% on average. Its competing phases and elements may have used any of our builds. Put on one zero, their energies agreed within 0.13 meV per atom in nine of ten, but about one magnetic run in fifty ended in another state."}, "notes": ["A learned potential took the relaxation's first steps, and DFT finished it. No distortion of lower symmetry was looked for, except any that an order of spins or orbitals brings, so the crystal may be unstable against one.", "The values with spin–orbit coupling rest on a further run, with no atom moved and the spins started along c. All the others leave it out.", "The hull is built from a list of measured and predicted phases of these elements, in the same method. Most of those were relaxed by a learned potential and then loosely by DFT, which in a few left the potential's cell as it was.", "In our tests the cohesive energies of 22 transition metals missed by 0.4 eV per atom on average, and a compound carries its elements' errors in proportion.", "The states at the Fermi level are averaged over about 0.1 eV.", "A label such as Co1 counts that element's sites, in the structure's order.", "The formation energy is relative to hcp Sc (ferromagnetic in r²SCAN, unlike the real metal; the moments lower that metal by about 40 meV per Sc atom), ferromagnetic fcc Co (lower in r²SCAN than its usual form) and grey Sn.", "r²SCAN puts the magnetic metals Cr, Fe and Co too low in energy beside many of their compounds, so one that has been made can seem unstable, most of all where that element is among its competing phases. In our tests, the formation energies of CoSb, Co₂P, Zr₂Co, HfCo₂, FeGe, FeSi and Cr₃Si lay about 0.1 to 0.2 eV per atom above measured ones, but those of Pt's alloys with Cr or Fe (CrPt₃, FePt, FePt₃ and Fe₃Pt) lay about as far below. r²SCAN puts grey tin, the reference for Sn, about 0.1 eV per atom too far below white tin, the metal (against the real difference in Mehl et al., arXiv:2010.07168). So a metal's formation energy can be about 0.1 eV too high for each Sn atom, as our fit to measured intermetallics also finds, with a wide scatter. That changes its energy above the hull only where elemental Sn is a competing phase.", "r²SCAN can give a metal moments that are too large, or that the real one lacks, and can choose the wrong order."], "caution": "Some of these results are doubtful; see the notes after them.", "values": {"formation_energy_eV_per_atom": -0.434, "energy_above_hull_meV_per_atom": 41, "cohesive_energy_eV_per_atom": 4.44, "band_gap_eV": 0.0, "states_at_fermi_level_per_eV_per_atom": 0.4, "unenhanced_sommerfeld_coefficient_mJ_per_K2_per_mol_of_atoms": 0.95, "density_g_per_cm3": 7.04, "volume_Å3_per_atom": 17.49, "magnetic_order": "antiferromagnetic", "kind_of_order_is_decided_in_this_method": true, "net_moment_μB_per_formula_unit": 0.0, "formation_energy_with_spin_orbit_eV_per_atom": -0.434, "band_gap_with_spin_orbit_eV": 0.0, "states_at_fermi_level_with_spin_orbit_per_eV_per_atom": 0.41, "dimensions_of_bonding": 3, "is_polar": false, "nearest_neighbours_Å": {"Co–Sn": 2.64, "Sc–Co": 2.82}, "neighbours": {"Sc": "5 Co (4 at 2.82 and 1 at 2.88 Å), 6 Sn (2 at 2.97 and 4 at 3.06 Å) and 2 Sc at 3.36 Å", "Co1": "6 Sn at 2.64 Å and 3 Sc at 2.88 Å", "Co2": "3 Sn at 2.69 Å, 6 Sc at 2.82 Å and 2 Co at 3.36 Å", "Sn": "4 Co (2 at 2.64 and 2 at 2.69 Å), 6 Sc (2 at 2.97 and 4 at 3.06 Å) and 2 Sn at 3.36 Å"}, "lowest_mixture_of_other_formulas": [{"formula": "ScCo2Sn", "space_group": "Fm-3m", "share_of_atoms": 0.667, "formation_energy_eV_per_atom": -0.364, "structure_is_from": "the Materials Project"}, {"formula": "ScSn", "space_group": "I4_1/amd", "share_of_atoms": 0.333, "formation_energy_eV_per_atom": -0.695, "structure_is_by_analogy": true}], "energy_above_that_mixture_meV_per_atom": 41}, "structure": {"cell": {"a": 7.352, "c": 3.363}, "sites": [["Sc", "3f", 0.3914, 0, 0], ["Co", "1a", 0, 0, 0], ["Co", "2d", "1/3", "2/3", 0.5], ["Sn", "3g", 0.724, 0, 0.5]], "relaxed_in": "r²SCAN", "before_relaxation": {"source": "a calculated one from the Alexandria database", "space_group": "P-62m", "cell": {"a": 7.314, "c": 3.404}, "sites": [["Sc", "3f", 0.3956, 0, 0], ["Co", "1a", 0, 0, 0], ["Co", "2d", "1/3", "2/3", 0.5], ["Sn", "3g", 0.7273, 0, 0.5]]}}, "notes_on_the_results": {"notes": ["Another structure of this formula, one from the Materials Project in space group Pnma, lies 18 meV per atom below the crystal. That structure has a formation energy of −0.452 eV per atom and 18.5 Å³ per atom, and is listed with 12 atoms in its primitive cell. On its own mesh of k-points, that structure's gap is zero in r²SCAN. The Materials Project or the COD lists a sample in that space group.", "The relaxed crystal is itself among the listed phases, one built by analogy with a form of ScNiSn.", "In its magnetic order, a distortion shifts atoms by up to 0.03 Å, which is averaged out in the structure that is given."]}, "run_times": {"relaxation_and_ground_state": ["The learned potential PET-OMat, first guess at the structure, which DFT may not use (9 atoms): 11 s on 4 vCPUs (AMD EPYC).", "r²SCAN single point, 10 runs (9 atoms): from 11 s (275 k-points, light settings) to 63 s (720 k-points, spin-polarised) on 4 vCPUs (AMD EPYC), summing to 4.8 min.", "r²SCAN single point, 9 runs (spin-polarised): from 13 s (18 atoms, 150 k-points, light settings) to 67 s (18 atoms, 360 k-points) on 16 vCPUs, summing to 4.0 min.", "r²SCAN relaxation, 7 runs (spin-polarised): from 15 s (9 atoms, 275 k-points, 5 steps) to 84 s (18 atoms, 360 k-points, 4 steps) on 16 vCPUs (AMD EPYC), summing to 4.0 min.", "r²SCAN single point with band energies (18 atoms, 360 k-points, bands at 150 k-points, spin-polarised): 1.7 min on 16 vCPUs (AMD EPYC).", "r²SCAN single point with density of states (18 atoms, 72 k-points, 576-point k-mesh for the density of states, spin-polarised): 42 s on 16 vCPUs (AMD EPYC).", "r²SCAN+SOC single point with density of states (18 atoms, 72 k-points, 576-point k-mesh for the density of states): 89 s on 16 vCPUs (AMD EPYC).", "Together these used 3.5 vCPU-hours."]}}